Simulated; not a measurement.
{"formula": "Fr2RbEuCl6", "space_group": "R-3m", "property": "Bader charges", "method": {"name": "r²SCAN+rVV10, with Bader's analysis of the density", "program": "our DFT code", "known_error": "In our tests on over 100 crystals, our DFT code's and VASP's mean charges of an element differed by 0.01 e in the median, and by about 0.3 e at most, in perchlorates, where our DFT code's match a calculation with all the electrons."}, "notes": ["A Bader charge is not an oxidation state: in a salt it's usually smaller, and in an alloy it also counts how the atoms share the space.", "Our own script averages the atoms' charges, and gives any maximum of the density on a bond between two like atoms of a non-metal or metalloid to those atoms.", "The values leave out spin–orbit coupling.", "The remaining notes are on the crystal's structure and ground state.", "Nearly all the compounds of Fr from which the hull is built are copies of like elements' compounds, so a missing competing phase is likelier than usual.", "r²SCAN puts Eu's filled 4f levels too high, which narrows the gap of a compound of divalent Eu or closes it, and its volume can be 5% too small. It also binds trivalent Eu too weakly, by about 0.6 eV for each Eu atom beyond its usual error, in our test against measurement.", "Beside the open 4f shell of trivalent Ce, Eu or Yb, the gap in r²SCAN+rVV10 usually opens at the 4f levels, and was 4 to 8 times too narrow in our tests on five oxides.", "r²SCAN+rVV10 can choose the wrong magnetic order, or give one to a crystal that really has none."], "caution": "The crystal's structure or ground state is in some doubt; see the notes after the results.", "values": {"mean_charges_e": {"Fr": 0.9, "Rb": 0.85, "Eu": 2.0, "Cl": -0.78}, "mean_basin_volumes_Å3": {"Fr": 46.9, "Rb": 26.6, "Eu": 16.6, "Cl": 36.8}}, "structure": {"cell": {"a": 7.855, "c": 21.298}, "sites": [["Fr", "6c", 0, 0, 0.2326], ["Rb", "3a", 0, 0, 0], ["Eu", "3b", 0, 0, 0.5], ["Cl", "18h", 0.1632, 0.8368, 0.5698]], "relaxed_in": "r²SCAN+rVV10", "starting_structure": "a guess, made by putting other elements into another crystal's structure, with its cell estimated from like compounds, by learned potentials and a fit to DFT's volumes"}, "ground_state": {"method": "r²SCAN+rVV10", "program": "our DFT code", "energy_above_hull_meV_per_atom": 32, "magnetic_order": "ferromagnetic", "kind_of_order_is_decided_in_this_method": false}, "notes_on_the_results": {"notes": ["The basins leave out 6% of the cell, where the density is under 0.001 electrons per bohr³.", "The remaining notes are on the crystal's structure and ground state.", "The crystal's relaxation began in space group Fm-3m with 10 atoms in the primitive cell, and didn't keep that symmetry.", "Its Eu has a moment of about 6 μB, which marks it as trivalent, or nearly so. The real trivalent ion has no moment in its ground state, since its orbital moment, which is left out here, cancels its spin. r²SCAN+rVV10 also puts its one empty majority-spin 4f level at or just above the Fermi level, which closes any real gap or makes it far too narrow.", "The magnetic order is undecided, since the lowest states are too close to rank with confidence. The spins lie 7.9 Å or more apart and hardly couple, so they would be paramagnetic at all but the lowest temperatures.", "The gap depends on the order: in r²SCAN+rVV10 and on the same k-points, another state, with opposed spins and no net moment, has a gap that is 0.08 eV wider."]}, "run_times": {"this_property": ["Our DFT code, r²SCAN+rVV10 single point with Bader charges (10 atoms, 100 k-points, spin-polarised): 1.9 min on 4 vCPUs (Intel Xeon)."]}}